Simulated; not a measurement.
{"formula": "Pb2ZnNpS5", "space_group": "Cmc2_1", "property": "magnetic ordering temperature, exchange couplings and magnons", "method": {"name": "r²SCAN fit to collinear orders' energies, with a classical Monte Carlo", "program": "The DFT code and UppASD 6.0.2", "known_error": "Our tests had too few crystals with such spins to give its error."}, "notes": ["These values belong to the calculated collinear order, which may well not be the real one, and another order would have others.", "The couplings are from the energies of collinear orders, with the relaxed crystal held. 10 runs were made, in cells of up to 36 atoms. The k-meshes have 24 to 81 points.", "The Curie–Weiss temperature is much rougher than an ordering temperature, and can have the wrong sign where couplings compete.", "With the same couplings, quantum spins S would have mean-field and Curie–Weiss temperatures (S + 1)/S times as large as these classical ones.", "The remaining notes are on the crystal's structure and ground state.", "A partly filled 5f shell has several states in r²SCAN, and a calculation can end in one that is up to 0.1 eV per atom above the lowest, with another gap and another ranking of the magnetic orders.", "The ground state's moments on neptunium are the spins alone, without the orbital moments that spin–orbit coupling brings. The real moments on neptunium, and their order, may be quite different, or they may vanish.", "r²SCAN puts the filled 5f levels of neptunium too high and the empty ones too low, so the real gap may be much wider than r²SCAN's.", "r²SCAN can choose the wrong magnetic order, or give one to a crystal that really has none."], "caution": "Some of these results are doubtful; see the notes after them.", "values": {"curie_temperature_K": null}, "structure": {"cell": {"a": 3.988, "b": 17.217, "c": 12.723}, "sites": [["Pb", "4a", 0, 0.0974, 0], ["Pb", "4a", 0, 0.121, 0.3383], ["Zn", "4a", 0, 0.4438, 0.2293], ["Np", "4a", 0, 0.2035, 0.6328], ["S", "4a", 0, 0.045, 0.6294], ["S", "4a", 0, 0.2869, 0.9908], ["S", "4a", 0, 0.3082, 0.275], ["S", "4a", 0, 0.3588, 0.6542], ["S", "4a", 0, 0.494, 0.8868]], "relaxed_in": "r²SCAN", "starting_structure": "a calculated one from the Alexandria database"}, "ground_state": {"method": "r²SCAN", "program": "dft", "energy_above_hull_meV_per_atom": 33, "magnetic_order": "ferromagnetic", "kind_of_order_is_decided_in_this_method": false}, "notes_on_the_results": {"notes": ["Because of the f moments of Np, none of the figures below is given as a value.", "They are fitted to E = −Σ J e·e over pairs of unit vectors, so a positive J favours parallel spins. There are 3 couplings, out to 8.8 Å, which take in those of longer bonds. The fit has no separate term for one bond within that reach, at 7.98 Å, so its coupling is either missing or taken in by others. The model lacks a coupling between spins two steps apart along a row of neighbours, at 8.0 Å, which no order in a merely doubled cell can show. The fit misses the energies by 0.01 meV per spin, where those energies span 8.0 meV per spin. The spins are Np 3.0 μB, by the orders' net moments. Spin–orbit coupling is left out, and the functional describes the f moments of Np badly, so what follows may be far from the truth.", "The chief couplings in meV, each with the first atom's number of such neighbours: Np–Np +3.72 (2 at 3.99 Å), +0.16 (4 at 6.86 Å), +0.13 (4 at 8.84 Å).", "All of one atom's couplings add up to: Np +8.57 meV.", "In the model this order is stable against every small turn, so no spiral, canting or other order lies lower. But the coupling that the model lacks, two steps along a row, can turn such an order into a spiral, and usually lowers the ordering temperature. So a spiral isn't ruled out for the crystal.", "In a classical Monte Carlo (UppASD) it orders at 15 K, against 33 K in mean field. The Curie–Weiss temperature is +33 K for these classical spins.", "Magnons, by UppASD's linear spin-wave theory without anisotropy: their band is 11 meV wide, and the stiffness D of ħω = Dq² is 16 meV Å², the geometric mean of three principal values that run from 8.4 to 41. That is an exchange stiffness A of 0.09 pJ/m.", "The remaining notes are on the crystal's structure and ground state.", "The magnetic order is undecided, since the lowest states are too close to rank with confidence.", "The gap depends on the order: in r²SCAN and on the same k-points, another state, with opposed spins and no net moment, has a gap that is 0.06 eV wider."]}, "run_times": {"this_property": ["r²SCAN single point, 10 runs (spin-polarised): from 67 s (18 atoms, 81 k-points) to 6.2 min (36 atoms, 24 k-points) on 16 vCPUs (AMD EPYC), summing to 32 min.", "UppASD, classical Heisenberg Monte Carlo temperature scan with the model's ground state and spin waves (2 spins and 10 couplings per cell, supercells of some thousands of spins): 22 s on 16 vCPUs (AMD EPYC).", "Together these used 8.5 vCPU-hours."]}}